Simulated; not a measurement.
{"formula": "Dy2Tl", "space_group": "Pmmn", "property": "optical response and colour of a metal", "method": {"name": "r²SCAN", "program": "our DFT code", "known_error": "In our tests on 21 metals, its reflectance near 633 nm missed the measured one by 4 percentage points in the median, but by 19 to 28 in copper, TiN and AuAl₂, and in an earlier test by 38 in VN."}, "notes": ["The spectrum is that of independent particles, without local fields or spin–orbit coupling. The free electrons' damping isn't calculated, but taken as 0.1 eV. The transitions between bands are smeared by 0.1 eV, and their lifetimes, which would smooth peaks and dips, are left out.", "A reflectance is a flat surface's at normal incidence, and the colour is that of its mirror reflection in daylight. They and ε are means over polarisations. The film is free-standing and has that mean ε, and the sunlight is AM1.5G. The sphere is far smaller than the wavelength, and a value for a range is a mean over photon energy. The dip is the lowest clear local minimum from 390 to 750 nm, and its place is only rough.", "These are the figures of the magnetic order that is given, and can change much with that order. The plasma energy and colour can be far off if the moments are false. The 4f electrons of Dy are held in the core, so every transition from or to them is missing.", "The lowest plasmon is taken as the first energy at which ε₁ rises through zero with an ε₂ under 2, or under 5 if that zero is sharp. The strongest peak of energy loss can lie far higher. Over 8 eV ε₁ often grazes zero, so the plasmon can be many eV wide, and another zero could have counted. Its energy hasn't been tested against measurement.", "The remaining notes are on the crystal's structure and ground state.", "Dy is calculated as trivalent, with its 4f electrons held in the core, so their moment and levels are left out. Its PAW file is pslibrary's, regenerated with an added f projector that was set by agreement with VASP.", "The ground state's values with spin–orbit coupling are our DFT code's without it, plus the changes that VASP finds in r²SCAN, since our DFT code can't add it with our PAW files that hold 4f electrons in the core."], "caution": "The crystal's structure or ground state is in some doubt; see the notes after the results.", "values": {"unscreened_plasma_energy_of_free_electrons_eV": 2.06, "least_unscreened_plasma_energy_over_polarisations_eV": 1.99, "polarisation_of_plasmon_and_onset": "none, as they are those of the mean ε", "lowest_plasmon_eV": 12.54, "interband_onset_eV": null, "reflectance_percent": {"450 nm": 45, "550 nm": 49, "633 nm": 52, "650 nm": 53}, "permittivity_at_633_nm": {"ε1": -0.08, "ε2": 18}, "dip_in_reflectance": {"wavelength_nm": 400, "reflectance_percent": 40}, "interband_ε2": {"0.5 eV": 41, "0.75 eV": 33, "1 eV": 29, "1.25 eV": 28, "1.5 eV": 27, "2 eV": 17, "3 eV": 10, "5 eV": 7.5}, "plasmonic_quality_−ε1/ε2_at_633_nm": 0.0, "colour_CIELAB": {"L*": 76, "a*": 0, "b*": 5, "C*": 5}, "sunlight_absorbed_by_an_opaque_piece_percent": 47, "daylight_through_a_10_nm_film_percent": 28, "width_of_hyperbolic_range_eV": 0.0, "absorption_of_a_small_sphere_in_water_um2_per_um3": {"400 to 700 nm": 18, "700 to 1350 nm": 4.8}, "mean_interband_ε2_from_800_to_2500_nm": 31}, "structure": {"origin_choice": 2, "cell": {"a": 5.39, "b": 6.694, "c": 9.235}, "sites": [["Dy", "2a", 0.25, 0.25, 0.078], ["Dy", "2b", 0.25, 0.75, 0.408], ["Dy", "4e", 0.25, 0.5126, 0.7421], ["Tl", "2a", 0.25, 0.25, 0.4163], ["Tl", "2b", 0.25, 0.75, 0.0782]], "relaxed_in": "r²SCAN", "starting_structure": "a measured one from the Crystallography Open Database"}, "ground_state": {"method": "r²SCAN", "program": "our DFT code", "energy_above_hull_meV_per_atom": 19, "magnetic_order_without_4f_moments": "ferromagnetic", "kind_of_order_is_decided_in_this_method": false}, "notes_on_the_results": {"notes": ["The free electrons' plasma energy is 2.06 eV (2.1 along a, 2.0 along b and 2.1 along c). The mean ε₁ first rises through zero at 0.35 eV, but with an ε₂ of 57 that is too damped to count as a plasmon. The lowest zero that is sharp, or has little loss, is the plasmon at 12.54 eV.", "Up to 8 eV, the mean ε₂ of the transitions between bands has a local peak of 5.6 at 6.3 eV. It is already over 1 at 0.3 eV, the lowest energy that is looked at, so no onset is given. A clear window, in which it stays under 1 just above the plasmon, is looked for only where the plasmon lies under 5 eV.", "At 633 nm, by axis, ε is 1.2 + 20i along a, −2.5 + 14i along b and 1.1 + 19i along c.", "The absorption of a small sphere of it in water has no strong, clear peak between 0.5 and 5 eV, but rises to 71 μm² per μm³ by 5 eV. The sphere's plasmon needs ε₁ near −3.5 and a small ε₂.", "From 1.09 eV to 2.56 eV, ε₁ is negative for one polarisation and positive for another, and that is the widest of several such stretches. But to count as hyperbolic it has to be larger in size than ε₂ in both, and no such range is 0.05 eV wide. Within that stretch it comes nearest at 1.58 eV, where ε is 5.1 + 28i along a, −4.0 + 22i along b and 5.0 + 28i along c.", "The remaining notes are on the crystal's structure and ground state.", "The crystal's relaxation began in space group P6_3/mmc with 6 atoms in the primitive cell, and didn't keep that symmetry.", "The magnetic order is undecided, since the lowest states are too close to rank with confidence. DFT often gives a metal weak moments, outside its 4f shells, that the real one lacks, so this one's may not be real.", "Its lanthanide's own metal may have a lower magnetic order or stacking than we have counted, which could raise the energy above the hull slightly."]}, "run_times": {"this_property": ["Our DFT code, r²SCAN single point with independent-particle optics (12 atoms, 280 k-points, 131 empty bands, spin-polarised): 49 min on 16 vCPUs (AMD EPYC)."]}}